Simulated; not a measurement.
{"property": "formation energy and charge levels of a defect in a 2D semiconductor or insulator", "host": "monolayer HfS₂ (1T)", "formula": "HfS2", "defect": "Mo on a site of Hf", "symbol": "Mo_Hf", "series": ["Atoms on a site of Hf, in monolayer HfS₂, with what is put in changing", "Monolayers with Mo on the site of a cation, with the host changing"], "method": "Plane-wave PAW DFT in our DFT code, on a free-standing monolayer that repeats only in its plane, with no symmetry and no vibrations. r²SCAN+rVV10 made 60 rough relaxations in a cell of 36 sites at one k-point, from different sites, remade bonds, random moves and net spins, and from the lowest neutral shapes among 120 relaxations in the learned potential PET-MAD and in another. r²SCAN+rVV10 relaxed the lowest few at each charge in the main cell of 108 sites at Γ, and HSE06, which has no dispersion here, relaxed the lowest few of those, and each charge's shape at the next. r²SCAN+rVV10 also tried HSE06's lowest. rev-vdW-DF2 relaxed only r²SCAN+rVV10's lowest, or failing that HSE06's. Each of these three functionals has its own lattice, which is held. Forces were brought under 0.025 eV/Å. The charges from −2 to +2 were tried. The screened hybrid is a single point on HSE06's structure. It is r²SCAN with a share of exact exchange that follows the sheet's calculated screening, from 10% at short range to 100% at long range. Spin–orbit coupling is only in the values that name it, which are single points with any moment along the normal. Each listed charge's lowest state in the main cell was tested by our DFT code's search for lower electronic states. A charged cell is corrected to a lone defect by our own form of the dielectric-slab correction (after Komsa and others, Phys. Rev. X 4, 031044), with r²SCAN+rVV10's static polarisabilities and the far atoms' potentials.", "lab_check_and_known_error": "This kind missed its lab check for levels, sites and ionisation energies, and passed it for the type of doping. The levels were measured by tunnelling in Mo and W dichalcogenides on substrates, while these sheets are free, and are themselves uncertain by 0.1 to 0.35 eV. With spin–orbit shifts added, HSE06's one-electron levels missed 21 measured depths by 0.30 eV on average (14% of the gap, against a mark of 10%), mostly by being shallower, and ordered 87% of clearly different pairs rightly. Its charge transition levels missed 12 by 0.29 eV (15%), the screened hybrid's by 0.27 (14%), and both ordered only 55% rightly. HSE06 had the measured type of doping in 24 of 26 cases, and the site, shape or spin in 10 of 14, some of them measured on thicker crystals, and two hosts' ionisation energies missed by 3% on average. Before doubtful measurements were set aside those were 25 of 29, 10 of 15 and, for three hosts, 6%. No formation energy was checked against a measurement. In r²SCAN+rVV10, and mostly in Mo and W dichalcogenides, a cell about twice as large moved formation energies and levels by 0.02 eV on average (under 1% of the mean energy or gap), though a shallow carrier's can move by 0.2. In that functional VASP repeated 49 formation energies to 0.02 eV on average (0.7% of their mean size), and 99 levels to under 0.01 eV (0.3% of the gap). In 59 cases from across this kind, a search with three times the starts found an HSE06 state that was over 0.1 eV lower (4% of a typical gap) at 10 of 195 charges, by up to 0.85 eV, though at none in a Mo or W dichalcogenide.", "definitions": "A defect counts as named while its guests stay near their sites and no other atom leaves its own by most of a bond. Other defects of the same atoms, such as swaps, weren't searched in full. Charge transition levels are thermodynamic, between the lowest shapes and spins found at each charge, and include the weakly screened energy of charging a sheet in vacuum. Of the band gaps, only the screened hybrid's and G₀W₀'s have that energy too, so a level just beyond another method's edge (a negative depth) can be inside a free sheet's gap. The screened hybrid's depths can be a few tenths of an eV too large, as its gap is mostly wider than G₀W₀'s and lacks spin–orbit coupling. A substrate or a dielectric would narrow the gap, and make donors and acceptors shallower. A carrier spreads over the cell if its mean weight on the outer half of the atoms is over 60% of that on all. A charge that is only such a carrier isn't counted, and a method that doesn't hold a charge has no value for its levels. A defect that is positive at mid-gap acts as a donor, and one that is negative as an acceptor, while a neutral one may still be a deep trap. There two charges are given where a level lies within 0.1 eV, and a neutral defect's spread carrier counts as given up. The screening length is 2π times the in-plane polarisability. One-electron levels are Kohn–Sham eigenvalues above that method's valence band, aligned by the far atoms with no charge correction. They're among the ten bands on either side of the last filled one, less those that spread over the cell. Without spin or spin–orbit coupling each holds two electrons. HSE06's solid reservoirs have r²SCAN+rVV10's cells, which are scaled to its own minimum unless they hold layers, chains or molecules. In a limit that is rich in one of the host's elements, the monolayer sets the other's, and no further compound is considered. A method in which the monolayer is unstable against its elements has no such limits. Heights count from the bent sheet, and nearest atoms are in Å from the defect's middle, with z along the normal. Moments are Hirshfeld's. A small v is a vacancy.", "notes": ["At the charge -2, HSE06 didn't hold a further electron at the defect."], "host_values": {"lattice_constants_Å": {"HSE06": [3.649], "r²SCAN+rVV10": [3.633], "rev-vdW-DF2": [3.629]}, "bonds_in_HSE06_Å": {"Hf–S": [2.55]}, "band_gap_eV": {"HSE06": 2.18, "screened hybrid": 3.05, "r²SCAN+rVV10": 1.63, "rev-vdW-DF2": 1.22, "r²SCAN+rVV10 with spin–orbit coupling": 1.56, "G₀W₀ from r²SCAN, on HSE06's structure": 3.04}, "valence_band_from_the_vacuum_eV": {"HSE06": -7.06, "screened hybrid": -7.5, "r²SCAN+rVV10": -6.71, "rev-vdW-DF2": -6.52, "r²SCAN+rVV10 with spin–orbit coupling": -6.64}, "static_screening_length_in_r²SCAN+rVV10_Å": 101.8, "carriers_trapped_by_the_perfect_sheet": {"about": "In the same cells and methods, the sheet with no defect was searched for a pair of holes or of electrons that traps itself, from joined atoms and broken bonds, and in HSE06 for a single carrier, from a few distortions. A positive depth means that they are lower trapped than in the band, and a negative one that the state is metastable. No barrier to trapping was calculated, and none of this was checked against a measurement.", "states": [{"carriers": "two holes", "structure_in_HSE06": "Of the host's atoms, these have drawn together: S–S from 3.65 to 2.09 Å. Of the host's atoms, these have drawn apart: Hf–S from 2.55 to 3.66 Å (×2). The sheet bends by 0.2 Å across the cell.", "transition": "(+2/0)", "above_the_valence_band_eV": {"HSE06": -0.27, "screened hybrid": 0.06, "r²SCAN+rVV10": -0.7}}]}, "formation_energy_eV_per_formula_unit": {"HSE06": -5.32, "r²SCAN+rVV10": -5.21, "rev-vdW-DF2": -4.72}}, "formation_energy_when_neutral_eV": {"from bcc Mo and hcp Hf": {"HSE06": 4.01, "r²SCAN+rVV10": 4.07, "rev-vdW-DF2": 3.94}, "on the two limits": "They are lower bounds, since a guest's own compounds with the host's elements may form first, which can raise them by several eV.", "Hf-rich, with Mo from bcc Mo": {"HSE06": 4.01, "r²SCAN+rVV10": 4.07, "rev-vdW-DF2": 3.94}, "S-rich, with Mo from bcc Mo": {"HSE06": -1.31, "r²SCAN+rVV10": -1.14, "rev-vdW-DF2": -0.78}}, "charge_with_the_Fermi_level_at_mid_gap": {"HSE06": "-1", "screened hybrid": "-1", "r²SCAN+rVV10": "0 or -1", "rev-vdW-DF2": "0 or -1"}, "charges_stable_within_the_gap": {"HSE06": [1, 0, -1], "screened hybrid": [2, 1, 0, -1]}, "charge_transition_levels": [{"transition": "(+2/+1)", "from_the_vacuum_eV": {"HSE06": -7.22, "screened hybrid": -7.22, "r²SCAN+rVV10": -6.99, "rev-vdW-DF2": -6.77, "r²SCAN+rVV10 with spin–orbit coupling": -6.99}, "above_the_valence_band_eV": {"HSE06": -0.16, "screened hybrid": 0.28, "r²SCAN+rVV10": -0.28, "rev-vdW-DF2": -0.26, "r²SCAN+rVV10 with spin–orbit coupling": -0.35}, "below_the_conduction_band_eV": {"HSE06": 2.34, "screened hybrid": 2.78, "r²SCAN+rVV10": 1.91, "rev-vdW-DF2": 1.48, "r²SCAN+rVV10 with spin–orbit coupling": 1.91}, "notes_on_the_results": {"caution": ["In HSE06 the perfect sheet's own level for trapped holes is deeper than this one or within 0.2 eV of it, so in this step the defect holds them little better, if at all."]}}, {"transition": "(+1/0)", "from_the_vacuum_eV": {"HSE06": -6.72, "screened hybrid": -6.74, "r²SCAN+rVV10": -6.56, "rev-vdW-DF2": -6.35, "r²SCAN+rVV10 with spin–orbit coupling": -6.56}, "above_the_valence_band_eV": {"HSE06": 0.34, "screened hybrid": 0.75, "r²SCAN+rVV10": 0.14, "rev-vdW-DF2": 0.17, "r²SCAN+rVV10 with spin–orbit coupling": 0.08}, "below_the_conduction_band_eV": {"HSE06": 1.85, "screened hybrid": 2.3, "r²SCAN+rVV10": 1.48, "rev-vdW-DF2": 1.05, "r²SCAN+rVV10 with spin–orbit coupling": 1.48}}, {"transition": "(0/-1)", "from_the_vacuum_eV": {"HSE06": -6.07, "screened hybrid": -6.12, "r²SCAN+rVV10": -5.98, "rev-vdW-DF2": -5.87, "r²SCAN+rVV10 with spin–orbit coupling": -5.98}, "above_the_valence_band_eV": {"HSE06": 0.98, "screened hybrid": 1.37, "r²SCAN+rVV10": 0.73, "rev-vdW-DF2": 0.65, "r²SCAN+rVV10 with spin–orbit coupling": 0.66}, "below_the_conduction_band_eV": {"HSE06": 1.2, "screened hybrid": 1.68, "r²SCAN+rVV10": 0.9, "rev-vdW-DF2": 0.58, "r²SCAN+rVV10 with spin–orbit coupling": 0.9}}], "agreement_of_the_methods": "HSE06, r²SCAN+rVV10 and rev-vdW-DF2 agree on the sign of the formation energy from the elements, and span 0.13 eV, or 3% of the largest. HSE06, screened hybrid, r²SCAN+rVV10 and rev-vdW-DF2 agree on its charge at mid-gap, though a level lies close to there. From the vacuum, the 4 functionals' (+2/+1) levels span 0.45 eV, or 21% of HSE06's gap. From the vacuum, the 4 functionals' (+1/0) levels span 0.39 eV, or 18% of HSE06's gap. From the vacuum, the 4 functionals' (0/-1) levels span 0.25 eV, or 11% of HSE06's gap.", "states": [{"charge": 2, "method": "HSE06", "net_spin_μB": 0, "structure": "One Mo lies 0.47 Å along the normal from a site of Hf, with 6 S at 2.25 (×3), 2.56, 2.58 and 2.61 Å and 6 Hf at 3.75 (×4) and 3.77 (×2) Å.", "Bader_charges_e": ["Mo +1.77"], "one_electron_levels_in_the_gap_eV": {"HSE06": ["1.18 (×2): empty, 48% on Mo, 42% on S, 10% on Hf", "1.36: empty, 46% on S, 45% on Mo, 9% on Hf"], "r²SCAN+rVV10 with spin–orbit coupling": ["0.53 (×2): empty", "0.57 (×2): empty", "0.70 (×2): empty"]}, "charge_correction_eV": 1.88, "nearest_atoms": ["Mo 0.00 0.00 0.45", "S -1.73 -1.01 1.43", "S 0.03 2.03 1.42", "S 1.77 -1.00 1.42", "S -1.61 0.94 -1.31", "S 0.02 -1.88 -1.31", "S 1.66 0.95 -1.32", "Hf 3.73 0.07 -0.15", "Hf 1.82 -3.24 -0.14", "Hf 1.93 3.18 -0.15", "Hf -1.88 3.19 -0.14", "Hf -1.78 -3.25 -0.14", "Hf -3.70 0.06 -0.14"]}, {"charge": 1, "method": "HSE06", "net_spin_μB": 1, "structure": "One Mo lies 0.26 Å along the normal and 0.23 Å sideways from a site of Hf, with 6 S at 2.21, 2.43 (×2), 2.45 (×2) and 2.75 Å and 6 Hf at 3.57 (×2), 3.65 (×2) and 3.82 (×2) Å.", "largest_moments_μB": ["Mo 0.87", "S -0.05"], "Bader_charges_e": ["Mo +1.70"], "one_electron_levels_in_the_gap_eV": {"HSE06": ["1.32 (×2): up, empty, 46% on Mo, 42% on S, 11% on Hf", "1.69 (×2): down, empty, 45% on Mo, 38% on S, 16% on Hf", "1.99: down, empty, 37% on S, 34% on Mo, 29% on Hf"], "r²SCAN+rVV10 with spin–orbit coupling": ["0.05: filled", "0.60: empty", "0.63: empty", "0.97: empty", "1.01: empty", "1.33: empty"]}, "charge_correction_eV": 0.47, "nearest_atoms": ["Mo 0.00 0.00 0.25", "S 1.58 -0.91 1.49", "S 1.48 1.08 -1.36", "S -0.19 -1.83 -1.36", "S -1.91 1.10 -1.40", "S -0.21 2.13 1.40", "S -1.95 -0.88 1.40", "Hf 1.62 -3.15 -0.13", "Hf 3.54 0.17 -0.13", "Hf -2.03 3.22 -0.09", "Hf -3.81 0.15 -0.09", "Hf 1.62 3.27 0.00", "Hf -2.02 -3.03 0.00"]}, {"charge": 0, "method": "HSE06", "net_spin_μB": 2, "structure": "One Mo lies on a site of Hf, with 6 S at 2.46 (×3), 2.47 and 2.52 (×2) Å and 6 Hf at 3.60 (×4) and 3.62 (×2) Å.", "largest_moments_μB": ["Mo 1.58", "S 0.07", "S 0.07"], "Bader_charges_e": ["Mo +1.62"], "one_electron_levels_in_the_gap_eV": {"HSE06": ["0.01: up, filled, 56% on S, 36% on Mo, 9% on Hf", "1.32: up, empty, 53% on Mo, 35% on S, 12% on Hf", "1.92: down, empty, 39% on Mo, 36% on S, 26% on Hf"], "r²SCAN+rVV10 with spin–orbit coupling": ["0.10: filled", "0.16: filled", "0.59: empty", "1.23: empty", "1.51 (×2): empty"]}, "nearest_atoms": ["Mo 0.00 0.00 -0.01", "S -0.01 -2.01 -1.40", "S 1.76 -0.99 1.40", "S -1.76 1.01 -1.39", "S 0.01 2.03 1.40", "S 1.77 1.03 -1.47", "S -1.77 -1.02 1.47", "Hf -1.82 -3.11 0.06", "Hf 1.81 3.12 -0.05", "Hf 3.60 0.02 -0.05", "Hf -3.61 0.00 0.06", "Hf 1.82 -3.13 0.01", "Hf -1.81 3.15 0.01"]}, {"charge": -1, "method": "HSE06", "net_spin_μB": 3, "structure": "One Mo lies on a site of Hf, with 6 S at 2.53 Å and 6 Hf at 3.57 Å.", "largest_moments_μB": ["Mo 2.29", "S 0.07", "S 0.07", "S 0.07", "S 0.07", "S 0.07", "S 0.07"], "Bader_charges_e": ["Mo +1.42"], "one_electron_levels_in_the_gap_eV": {"HSE06": ["0.30 (×3): up, filled, 50% on Mo, 41% on S, 10% on Hf"], "r²SCAN+rVV10 with spin–orbit coupling": ["0.36 (×2): filled", "0.40: filled"]}, "charge_correction_eV": 0.47, "nearest_atoms": ["Mo 0.00 0.00 0.01", "S 1.80 1.04 -1.44", "S 0.00 -2.07 -1.44", "S -1.79 1.04 -1.44", "S 1.80 -1.04 1.45", "S -1.80 -1.04 1.45", "S 0.00 2.07 1.46", "Hf -1.78 3.09 0.01", "Hf 1.78 -3.09 0.00", "Hf 1.78 3.09 0.01", "Hf -1.78 -3.09 0.00", "Hf 3.57 0.00 0.01", "Hf -3.57 0.00 0.01"]}], "run_times": ["r²SCAN+rVV10 single point in our DFT code (36 atoms): 14 s on 4 vCPUs (AMD EPYC).", "r²SCAN+rVV10 rough relaxations of the search, up to eight in turn, in our DFT code, 16 runs (36 atoms): 44 to 2,673 s each on 4 vCPUs (AMD EPYC, Intel Xeon).", "relaxations with a learned potential, and not DFT (36 atoms): 5 s on one shared H100.", "relaxations with the learned potential PET-MAD, and not DFT (36 atoms): 51 s on 16 vCPUs (Intel Xeon).", "r²SCAN+rVV10 single point in our DFT code, 6 runs (108 atoms): 43 to 123 s each on 16 vCPUs (AMD EPYC).", "r²SCAN+rVV10 relaxation in our DFT code, 6 runs (108 atoms): 125 to 266 s each on 16 vCPUs (AMD EPYC).", "HSE06 single point in our DFT code (108 atoms): 17 s on one H200.", "HSE06 relaxation in our DFT code, 9 runs (108 atoms): 16 to 40 s each on one H200.", "HSE06 search for a lower electronic state in our DFT code, 4 runs (108 atoms): 42 to 62 s each on one H200.", "r²SCAN+rVV10 search for a lower electronic state in our DFT code, 4 runs (108 atoms): 229 to 416 s each on 16 vCPUs (AMD EPYC).", "screened hybrid single point in our DFT code (108 atoms): 38 s on one H200.", "screened hybrid single point with a search for a lower electronic state in our DFT code, 4 runs (108 atoms): 49 to 140 s each on one H200.", "rev-vdW-DF2 single point in our DFT code (108 atoms): 30 s on 16 vCPUs (AMD EPYC).", "rev-vdW-DF2 relaxation with a search for a lower electronic state in our DFT code, 4 runs (108 atoms): 109 to 292 s each on 16 vCPUs (AMD EPYC).", "r²SCAN+rVV10 spin–orbit single point in our DFT code (108 atoms): 22 s on one H100.", "r²SCAN+rVV10 spin–orbit single point with a search for a lower electronic state in our DFT code, 4 runs (108 atoms): 23 to 40 s each on one H200."]}